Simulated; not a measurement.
{"material": "ZrAs", "space_group": "Fm-3m (225)", "method": "Plane-wave PAW DFT in our DFT code, on a perfect, fully ordered crystal, which may really be disordered, or stable only at another pressure or temperature. The main method, r²SCAN, relaxed it at 0 K within its space group, and searched its primitive cell for a lower electronic or magnetic state. Its Fermi surface is in r²SCAN, PBEsol, LAK (the meta-GGA of Lebeda, Aschebrock and Kümmel), HSE06 and r²SCAN with spin–orbit coupling, all from that structure and any moments, with no further search. Spin–orbit coupling is left out unless it's named. The interpolated bands were cut into sheets at a row of energies, for a thermal mean at 295 K, and Chambers's formula was summed over the electrons' semiclassical orbits on them, without magnetic breakdown. Except in any section on phonons, the scattering isn't calculated. Every state is assumed to have either the same mean free path λ or the same relaxation time, whose size then cancels from the weak-field Hall coefficient.", "definitions": "The Hall tensor R is that of E = (R B) × J, and is negative for electrons. Its mean is a third of its trace. The Hall density is 1/|eR|, from that mean, and counts the carriers only for a single round pocket. ρλ is the resistivity times an equal path, and its mean is that of the mean conductivity. The Hall mobility is the size of the mean R over the mean resistivity, so in an anisotropic metal it mixes directions. It's left out where the anisotropy is extreme, or puts it above the mobility for every choice of axes. The ballistic conductance is per area of the named plane. x lies along a, y in the plane of a and b, and z at right angles to both.", "tests": "Our tests, as shares of a Hall tensor's largest component (or of 0.5e-10 m³/C, if that is more), for assumed scattering: in the main method, finer meshes and sheets moved about 4,000 metals' tensors at 0 K by a median 0.3%, about one in 100 by over 10%, and the worst by 56%. Our own sum over the triangles stands in for the orbits where the usual sheets failed, where ρλ differs over tenfold between directions, or where the tensors at 0 and 295 K lie very far apart. In PBEsol, VASP with BoltzTraP2 repeated 131 cells of up to 8 atoms within a median 2.5% for equal paths and 5% for equal times, though a tenth were over about 20% off, and the worst 73%. The finer settings moved the mean transverse magnetoresistance at 100 T nm by a median 0.3% of itself and up to 20%, where it's over 0.001%. HSE06's k-mesh is twice as coarse as the others', and neither it nor the phonons' meshes were tested.", "lab_check": "Our Hall coefficients missed their lab check, which was fixed beforehand for equal paths. In 15 nonmagnetic compounds at room temperature, two of them silicides and none an aluminide, the main method's differed from the measured ones by a median 59%, with one sign wrong, and 5 of 14 elements' signs were wrong too. For equal times the compounds' differed by 57%, with no sign wrong. With the phonons' own scattering they differed by 39%, with no sign wrong, in the 14 that gave a value. Most of the measurements are of films or were read off figures, and three doubtful ones were left out. Other studies of three of our worst misses, which we looked for only afterwards, differ from those used by up to tenfold and lie nearer to ours, so these figures may overstate our errors up to twofold.", "series": ["The As–Zr system: Hall coefficients", "Crystals in Fm-3m with 1 As and 1 X in the primitive cell: Hall coefficients", "Crystals in Fm-3m with 1 Zr and 1 X in the primitive cell: Hall coefficients"], "doubts": ["Some of these results are doubtful; see the notes after them."], "with_the_phonons'_scattering": {"method": "The linearised Boltzmann equation was solved at 295 K, at each functional's own 0 K lattice and without spin–orbit coupling, with harmonic phonons and their couplings from density-functional perturbation theory. It leaves out thermal expansion, anharmonicity, defects and all other scattering. The mean free path is ρλ over the resistivity, averaged over three axes.", "doubts": ["Some of these results are doubtful; see the notes after them."], "by_method": {"r²SCAN": {"Hall_coefficient_1e-10_m3_C": -5.55, "resistivity_uohm_cm": 47.7, "mean_free_path_nm": 2.15, "Hall_mobility_cm2_V_s": 12.0, "cell_lengths_A": [5.459, 5.459, 5.459]}, "PBEsol": {"Hall_coefficient_1e-10_m3_C": -1.85, "resistivity_uohm_cm": 37.7, "mean_free_path_nm": 2.7, "Hall_mobility_cm2_V_s": 4.9, "cell_lengths_A": [5.403, 5.403, 5.403]}}, "no_result": {"RPBE": "Its harmonic phonons have imaginary modes, of up to 3.5i meV, beside which the scattering has no converged value."}, "the_resistivity's_lab_check": "This method missed its lab check. At room temperature the main method differed from the measured phonon-limited resistivities of 10 compounds by a factor of 1.6 on average (7 too low). Studies of one compound can differ by 70%. It differed from 16 less certain values, most of which include defects' resistance, by a factor of 1.9 on average (15 too low).", "notes_on_the_results": {"doubts": ["In r²SCAN and PBEsol the program warned that its phonons hadn't converged with their meshes."]}}, "Hall_coefficient_at_295_K_for_assumed_scattering_1e-10_m3_C": {"r²SCAN": {"equal_mean_free_paths": -1.98, "equal_relaxation_times": -2.24}, "PBEsol": {"equal_mean_free_paths": -1.77, "equal_relaxation_times": -1.95}, "LAK": {"equal_mean_free_paths": -1.99, "equal_relaxation_times": -2.25}, "HSE06": {"equal_mean_free_paths": -1.81, "equal_relaxation_times": -1.91}, "r²SCAN with spin–orbit coupling": {"equal_mean_free_paths": -1.96, "equal_relaxation_times": -2.19}}, "its_mean_for_equal_paths": {"sign": "All 5 methods with a value have it negative, though they share that assumption.", "range_across_methods_1e-10_m3_C": 0.22, "as_percent_of_their_mean_size": 12.0}, "from_that_mean": {"r²SCAN": {"sign": "as of electrons", "Hall_density_1e22_per_cm3": 3.15, "Hall_density_per_atom": 0.641, "Hall_mobility_for_each_nm_of_path_cm2_V_s": 1.93}, "PBEsol": {"sign": "as of electrons", "Hall_density_1e22_per_cm3": 3.54, "Hall_density_per_atom": 0.719, "Hall_mobility_for_each_nm_of_path_cm2_V_s": 1.7}, "LAK": {"sign": "as of electrons", "Hall_density_1e22_per_cm3": 3.14, "Hall_density_per_atom": 0.639, "Hall_mobility_for_each_nm_of_path_cm2_V_s": 1.93}, "HSE06": {"sign": "as of electrons", "Hall_density_1e22_per_cm3": 3.46, "Hall_density_per_atom": 0.703, "Hall_mobility_for_each_nm_of_path_cm2_V_s": 1.75}, "r²SCAN with spin–orbit coupling": {"sign": "as of electrons", "Hall_density_1e22_per_cm3": 3.19, "Hall_density_per_atom": 0.648, "Hall_mobility_for_each_nm_of_path_cm2_V_s": 1.9}}, "by_band_in_r²SCAN_for_equal_paths": {"about": "The bands near the Fermi level, upwards in energy, but for those with next to no part. Two that a screw axis sticks together on a face of the zone count as one.", "bands": [{"percent_of_the_conductivity": 87.4, "part_of_the_mean_Hall_coefficient_1e-10_m3_C": -1.07}, {"percent_of_the_conductivity": 10.0, "part_of_the_mean_Hall_coefficient_1e-10_m3_C": -0.476}, {"percent_of_the_conductivity": 2.0, "part_of_the_mean_Hall_coefficient_1e-10_m3_C": -0.213}, {"percent_of_the_conductivity": 0.6, "part_of_the_mean_Hall_coefficient_1e-10_m3_C": -0.183}, {"percent_of_the_conductivity": 0.1, "part_of_the_mean_Hall_coefficient_1e-10_m3_C": -0.039}]}, "magnetoresistance": {"about": "The rise of the resistivity in a field, in % and to no finer than 0.001, for equal paths. It depends only on the field times the path. A mean is over fields and currents along x, y and z. These values have no lab check.", "transverse_mean": {"r²SCAN": {"100 T nm": 0.42, "1000 T nm": 12.0}, "PBEsol": {"100 T nm": 0.46, "1000 T nm": 13.0}, "LAK": {"100 T nm": 0.41, "1000 T nm": 12.0}, "HSE06": {"100 T nm": 0.41, "1000 T nm": 13.0}, "r²SCAN with spin–orbit coupling": {"100 T nm": 0.41, "1000 T nm": 12.0}}, "longitudinal_mean": {"r²SCAN": {"100 T nm": 0.14, "1000 T nm": 2.9}, "PBEsol": {"100 T nm": 0.16, "1000 T nm": 3.4}, "LAK": {"100 T nm": 0.13, "1000 T nm": 2.8}, "HSE06": {"100 T nm": 0.14, "1000 T nm": 3.1}, "r²SCAN with spin–orbit coupling": {"100 T nm": 0.14, "1000 T nm": 2.9}}}, "Fermi_surface": {"r²SCAN": {"rho_lambda_1e-16_ohm_m2": 10.3, "mean_speed_1e5_m_s": 7.88, "ballistic_conductance_1e15_S_m2": {"(001)": 0.639, "(110)": 0.732, "(111)": 0.777}}, "PBEsol": {"rho_lambda_1e-16_ohm_m2": 10.4, "mean_speed_1e5_m_s": 7.45, "ballistic_conductance_1e15_S_m2": {"(001)": 0.635, "(110)": 0.727, "(111)": 0.773}}, "LAK": {"rho_lambda_1e-16_ohm_m2": 10.3, "mean_speed_1e5_m_s": 8.01, "ballistic_conductance_1e15_S_m2": {"(001)": 0.638, "(110)": 0.731, "(111)": 0.775}}, "HSE06": {"rho_lambda_1e-16_ohm_m2": 10.3, "mean_speed_1e5_m_s": 9.03, "ballistic_conductance_1e15_S_m2": {"(001)": 0.64, "(110)": 0.73, "(111)": 0.775}}, "r²SCAN with spin–orbit coupling": {"rho_lambda_1e-16_ohm_m2": 10.3, "mean_speed_1e5_m_s": 7.86, "ballistic_conductance_1e15_S_m2": {"(001)": 0.638, "(110)": 0.731, "(111)": 0.776}}}, "at_0_K": {"Hall_coefficient_1e-10_m3_C": {"r²SCAN": {"equal_mean_free_paths": -2.0, "equal_relaxation_times": -2.27}}, "largest_change_of_a_component_with_finer_meshes_and_sheets_in_r²SCAN": {"equal_mean_free_paths": {"1e-10_m3_C": 0.001, "percent_of_the_largest_component": 0.1}, "equal_relaxation_times": {"1e-10_m3_C": 0.002, "percent_of_the_largest_component": 0.1}}}, "copper_calculated_likewise": {"Hall_coefficient_at_295_K_1e-10_m3_C": {"with_the_phonons'_scattering": {"r²SCAN": -0.399, "PBEsol": -0.389, "RPBE": -0.477}, "equal_mean_free_paths": {"r²SCAN": -0.357, "PBEsol": -0.358, "LAK": -0.35, "HSE06": -0.375}, "equal_relaxation_times": {"r²SCAN": -0.452, "PBEsol": -0.453, "LAK": -0.444, "HSE06": -0.472}}, "transverse_magnetoresistance_at_100_T_nm_percent": {"r²SCAN": 0.027, "PBEsol": 0.027, "LAK": 0.027, "HSE06": 0.028}}, "structure_in_r²SCAN": {"conventional_cell": {"lengths_A": [5.459, 5.459, 5.459], "angles_deg": [90.0, 90.0, 90.0]}, "primitive_vectors_A": [[0.0, 2.7295, 2.7295], [2.7295, 0.0, 2.7295], [2.7295, 2.7295, 0.0]], "fractional_sites": [["Zr", 0.0, 0.0, 0.0], ["As", 0.5, 0.5, 0.5]]}, "notes_on_the_results": {"doubts": ["Its lattice has imaginary harmonic phonons at 295 K in RPBE, of up to 3.5i meV. Whether the real crystal keeps this structure wasn't calculated. In RPBE the program warned that its phonons hadn't converged with their meshes."]}, "run_times": ["r²SCAN relaxation of the crystal, with a search for lower electronic states, in our DFT code (2 atoms): 21 s on 32 vCPUs (Intel Xeon).", "r²SCAN Fermi sheets at 295 K, with their orbits in a magnetic field, in our DFT code (2 atoms): 182 s on 16 vCPUs (AMD EPYC 9755).", "r²SCAN Fermi sheets at 0 K, with their orbits in a magnetic field, in our DFT code, 2 runs (2 atoms): 35 to 36 s each on 16 vCPUs (Intel Xeon).", "PBEsol Fermi sheets at 295 K, with their orbits in a magnetic field, in our DFT code (2 atoms): 72 s on 16 vCPUs (Intel Xeon).", "LAK Fermi sheets at 295 K, with their orbits in a magnetic field, in our DFT code (2 atoms): 106 s on 16 vCPUs (Intel Xeon).", "HSE06 Fermi sheets at 295 K, with their orbits in a magnetic field, in our DFT code (2 atoms): 72 s on 16 vCPUs (AMD EPYC).", "r²SCAN with spin–orbit coupling Fermi sheets at 295 K, with their orbits in a magnetic field, in our DFT code (2 atoms): 83 s on 16 vCPUs (Intel Xeon).", "r²SCAN phonons and their Hall coefficient, in our DFT code (2 atoms): 184 s on 32 vCPUs (AMD EPYC).", "PBEsol relaxation of the crystal, with a search for lower electronic states, in our DFT code (2 atoms): 13 s on 32 vCPUs (AMD EPYC).", "PBEsol phonons and their Hall coefficient, in our DFT code (2 atoms): 486 s on 32 vCPUs (AMD EPYC 9755).", "RPBE relaxation of the crystal, with a search for lower electronic states, in our DFT code (2 atoms): 11 s on 32 vCPUs (AMD EPYC).", "RPBE phonons and their Hall coefficient, in our DFT code (2 atoms): 123 s on 32 vCPUs (AMD EPYC)."]}